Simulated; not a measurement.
{"series": "Capture at the levels of Au_Zn in zinc-blende ZnS", "what_changes": "the charge", "about": "These values are gathered from the members' own records, and the series may have further members that aren't given here. A pair of members is compared in the methods that have both. The methods disagree on it if two put it in opposite orders, each by more than any stated margin, and it's otherwise too close to tell if one is within that margin. Signs are counted likewise. A percentage is null where the mean size is within the margin. Agreement between methods doesn't show that they're right.", "quantities": [{"quantity": "the level above the valence band, in eV", "methods_and_checks": ["DFT, in supercells of 120 to 224 sites, with the screened hybrid HSE06, r²SCAN with 1/ε∞ of exact exchange (DD-r²SCAN), the middle-range hybrid HISS and plain r²SCAN. Each has its own band edges and its own curves, along the line between the two charges' minima. A small v is a vacancy. HSE06's levels passed their lab check, missing 55 measured ones, mostly in Si, Ge and GaN, by 0.13 eV on average (10% of the gap), while HISS's and r²SCAN's failed it. HSE06's differences within a host missed by 0.14 eV, nearly their own mean size, its only three in oxides were about 0.4 eV too shallow, and no gate oxide or silicon nitride was checked."], "members": [{"member": "(+1/0)", "HSE06": 0.23, "DD-r²SCAN": 0.45, "HISS": 0.36, "r²SCAN": 0.07}, {"member": "(0/-1)", "DD-r²SCAN": 1.23, "HISS": 1.19, "r²SCAN": 0.7}]}, {"quantity": "the mean of the two charges' relaxation energies, in eV", "methods_and_checks": ["DFT, in supercells of 120 to 224 sites, with the screened hybrid HSE06, r²SCAN with 1/ε∞ of exact exchange (DD-r²SCAN), the middle-range hybrid HISS and plain r²SCAN. Each has its own band edges and its own curves, along the line between the two charges' minima. A small v is a vacancy. These missed their lab check: 20 in HSE06, mostly in GaN, were too large by 0.17 eV on average (53% of their mean), as an offset and not a factor, though changes within a host were good to 28%."], "members": [{"member": "(+1/0)", "note": "r²SCAN's rests on an extended curve.", "HSE06": 0.23, "DD-r²SCAN": 0.26, "HISS": 0.29, "r²SCAN": 0.16}, {"member": "(0/-1)", "HSE06": 0.3, "DD-r²SCAN": 0.32, "HISS": 0.34, "r²SCAN": 0.24}], "agreement": {"margin": 0.03, "all methods": {"on_each_member's_sign": {"agree": 2, "disagree": 0}, "on_each_pair's_order": {"disagree": 0}}, "DD-r²SCAN against HSE06": {"on_each_member's_sign": {"agree": 2, "disagree": 0}, "on_each_pair's_order": {"disagree": 0}, "mean_difference": 0.025, "mean_absolute_difference_as_percent_of_the_mean_size": 9.4, "mean_absolute_difference_in_changes_between_members_as_percent_of_their_mean_size": 14.3}, "HISS against HSE06": {"on_each_member's_sign": {"agree": 2, "disagree": 0}, "on_each_pair's_order": {"disagree": 0}, "mean_difference": 0.05, "mean_absolute_difference_as_percent_of_the_mean_size": 18.9, "mean_absolute_difference_in_changes_between_members_as_percent_of_their_mean_size": 28.6}, "r²SCAN against HSE06": {"on_each_member's_sign": {"agree": 2, "disagree": 0}, "on_each_pair's_order": {"disagree": 0}, "mean_difference": -0.065, "mean_absolute_difference_as_percent_of_the_mean_size": 24.5, "mean_absolute_difference_in_changes_between_members_as_percent_of_their_mean_size": 14.3}}}, {"quantity": "the classical barrier to capturing a hole, in eV, where the level is in the gap and the curves give one under 2.5", "methods_and_checks": ["DFT, in supercells of 120 to 224 sites, with the screened hybrid HSE06, r²SCAN with 1/ε∞ of exact exchange (DD-r²SCAN), the middle-range hybrid HISS and plain r²SCAN. Each has its own band edges and its own curves, along the line between the two charges' minima. A small v is a vacancy. These missed their lab check: half of 16 in HSE06 were 0.12 to 2.3 eV where the measured activation energy is under 0.09, so a high one doesn't show that the real capture is slow."], "members": [{"member": "(+1/0)", "note": "HSE06's, DD-r²SCAN's and HISS's rest on an extended curve.", "HSE06": 0.0, "DD-r²SCAN": 0.04, "HISS": 0.01, "r²SCAN": 0.01}, {"member": "(0/-1)", "note": "HSE06's, DD-r²SCAN's, HISS's and r²SCAN's rest on an extended curve."}]}]}